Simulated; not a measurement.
{"material": "Zr₂Pd on β-Ga₂O₃(100)", "family": "contacts to zinc oxide and gallium oxide", "design": {"semiconductor": "beta-Ga2O3", "face": "(100)", "contact": "Zr2Pd"}, "name": "Zr₂Pd on β-Ga₂O₃(100)", "semiconductor": "beta-Ga2O3", "semiconductor_face": "(100)", "contact": "Zr2Pd", "contact_structure": "relaxed from COD 1522408", "contact_space_group": "I4/mmm", "spin": "none, so any magnetic order is left out", "terminating_element": null, "segregated_element": null, "method": "Periodic cells of alternating semiconductor and contact, each with two interfaces and its own orientation of the contact, which takes the strain. The learned potential PET-MAD chose each cell's endings and arrangement. The DFT code then relaxed all but the semiconductor's middle in r²SCAN (PAW, 480 eV). A barrier joins r²SCAN's Fermi level to the bulk's HSE06 band edges through the electrostatic potential in that middle. It and the interface energy are means of the cell's two interfaces. The interface energy is against the bulk semiconductor and the strained contact, whose strain energy is the learned potential's, at the chemical potentials given, which are in the middle of any range that is left free, and against the pure element for any added atoms. That with no reservoir has each cell at the potentials that favour it least, of those that the two crystals allow. A relaxation has settled once its forces are under 0.12 eV/Å and the next step promises under 0.03 eV, or once they are under 0.35 eV/Å and two steps have gained under 0.03 eV.", "check_against_measurements": {"summary": "This method failed its comparison with measurements on such contacts. Against published electron barriers of 28 contacts on ZnO and β-Ga₂O₃, it was 0.57 eV off (root mean square), and 0.28 eV too low on average. The difference between two contacts was 0.75 eV off, which is worse than the 0.25 eV of predicting none, as it makes barriers vary with the metal far more than measured ones do. Compounds and interface energies are unchecked. That comparison came before the search was made to favour stoichiometric faces, and a rerun of most of its cases was still worse than predicting none. The calculated gaps of ZnO and β-Ga₂O₃ are only 2.50 and 4.19 eV, against a measured 3.35 (as quoted in Allen's thesis, University of Canterbury, 2008) and 4.88 (as quoted by Mock et al., Physical Review B 96, 245205, 2017), so hole barriers are probably too low. So these values are this method's, and aren't known to be a real contact's.", "properties": {}}, "notes": ["every interface is clean and at 0 K; the search lets the outer 3 to 4 Å of each crystal mix, which for a reactive metal can take up most or all of the contact, as that may be only 11 Å thick", "the search is short and can miss the lowest arrangement, and the barriers have no image lowering or band bending", "the k-mesh is shifted to leave out the zone's centre, so states at a band's very edge aren't sampled; a negative barrier means that the Fermi level lies in the band, and its size is rough", "in choosing the cells, any more or less O than a stoichiometric face has was priced at whichever end of the semiconductor's range of chemical potentials favours it least"], "caution": "Some of these results are doubtful; see the notes after them.", "electron_barrier_eV": 0.17, "hole_barrier_eV": 4.01, "hse06_band_gap_eV": 4.19, "interface_energy_J_per_m2": -3.13, "interface_energy_with_no_reservoir_J_per_m2": -2.1, "values_are": "means over the cells", "cells_without_a_result": 0, "barrier_standard_error_eV": 0.27, "barrier_standard_error_is": "from the 0.27 eV by which such a contact's cells usually scatter", "chemical_potentials_against_the_elements_eV": {"Ga": -2.61, "O": -1.74, "Zr": -0.38, "Pd": -0.75}, "cells": [{"contact_face": "(110)", "contact_strains_percent": [-1.3, -6.4], "area_angstrom2": 70.6, "formula": "Ga66O104Pd18Zr37", "electron_barrier_eV": 0.17, "hole_barrier_eV": 4.01, "interface_energy_J_per_m2": -3.13, "k_mesh": [6, 2, 1], "largest_force_eV_per_angstrom": 0.138, "relaxation_settled": true, "thickest_mixed_layer_angstrom": 3.2, "contact_atoms": 55, "contact_atoms_over_3.6_angstrom_from_the_semiconductors": 19, "structure_from_the_learned_potential": {"lattice_angstrom": [[0.0, 5.808, 0.0], [-12.153, 0.0, 0.0], [-5.572, -2.353, 41.229]], "species": ["Pd", "Pd", "Pd", "Zr", "Zr", "Zr", "Zr", "Zr", "Zr", "O", "Ga", "O", "Pd", "Zr", "Zr", "Zr", "Zr", "Pd", "Pd", "Zr", "O", "O", "O", "O", "O", "Zr", "Ga", "Ga", "Ga", "Ga", "Ga", "O", "O", "O", "O", "O", "O", "O", "O", "Ga", "Ga", "Ga", "Ga", "Ga", "Ga", "Ga", "O", "Ga", "O", "O", "O", "O", "O", "O", "O", "O", "O", "O", "O", "O", "O", "O", "O", "Ga", "Ga", "Ga", "Ga", "Ga", "Ga", "Ga", "Ga", "O", "O", "O", "O", "O", "O", "O", "O", "Ga", "Ga", "Ga", "Ga", "Ga", "Ga", "Ga", "Ga", "O", "O", "O", "O", "O", "O", "O", "O", "O", "O", "O", "O", "O", "O", "O", "O", "Ga", "Ga", "Ga", "Ga", "Ga", "Ga", "Ga", "Ga", "O", "O", "O", "O", "O", "O", "O", "O", "Ga", "Ga", "Ga", "Ga", "Ga", "Ga", "Ga", "Ga", "O", "O", "O", "O", "O", "O", "O", "O", "O", "O", "O", "O", "O", "O", "O", "O", "Ga", "Ga", "Ga", "Ga", "Ga", "Ga", "Ga", "Ga", "O", "O", "O", "O", "O", "O", "O", "O", "Ga", "Ga", "Ga", "Ga", "Ga", "Ga", "Ga", "O", "O", "O", "Ga", "O", "O", "O", "O", "O", "O", "O", "O", "O", "O", "O", "O", "Zr", "Zr", "Zr", "Zr", "Zr", "O", "Zr", "O", "Ga", "Pd", "Pd", "Ga", "Zr", "Pd", "Ga", "Zr", "Ga", "Zr", "Zr", "Zr", "Zr", "Zr", "Pd", "Pd", "Pd", "Pd", "Pd", "Pd", "Zr", "Zr", "Zr", "Zr", "Zr", "Zr", "Pd", "Pd", "Pd", "Zr", "Zr", "Zr", "Zr", "Zr", "Zr"], "cartesian_positions_angstrom": [[-10.918, 3.85, -15.915], [-6.945, 1.675, -15.682], [-2.944, 5.667, -15.709], [-1.331, 3.132, -15.62], [-0.308, 0.396, -15.678], [-8.363, 4.277, -15.342], [-5.482, 5.089, -15.281], [-9.662, 1.287, -15.349], [-4.225, 2.368, -15.287], [-9.088, 5.658, -13.743], [-6.613, 3.042, -13.564], [-0.798, 5.503, -13.623], [-11.458, 2.448, -13.582], [-11.007, 5.108, -13.102], [-2.027, 1.342, -13.068], [-2.513, 4.277, -12.981], [-7.274, 0.293, -12.814], [-4.683, 1.512, -12.446], [-4.946, 4.448, -12.227], [-8.931, 2.974, -11.259], [-7.699, 4.566, -11.224], [-1.426, 4.36, -11.132], [-10.611, 4.413, -11.123], [-7.873, 1.292, -11.062], [-1.429, 1.366, -11.067], [-0.05, 2.851, -10.976], [-4.422, 2.902, -10.391], [-4.61, 0.123, -10.254], [-10.644, 0.445, -10.142], [-1.558, 5.736, -9.882], [-7.648, 5.744, -9.765], [-9.048, 2.928, -9.077], [-3.15, 0.026, -9.03], [-6.027, 0.069, -8.997], [-12.117, -0.028, -9.006], [-9.247, -0.001, -8.952], [-5.887, 2.924, -8.941], [-12.14, 2.886, -8.911], [-3.153, 2.91, -8.883], [-7.497, 2.904, -7.992], [-10.547, 2.943, -7.892], [-1.567, 2.908, -7.886], [-4.556, 2.962, -7.641], [-3.049, 5.762, -7.041], [-12.133, 5.73, -7.064], [-6.08, 5.763, -7.034], [-7.587, 4.534, -7.136], [-9.138, 5.737, -7.03], [-1.536, 4.544, -7.081], [-10.626, 4.497, -6.954], [-7.585, 1.356, -6.961], [-1.533, 1.33, -6.937], [-10.617, 1.355, -6.924], [-4.561, 4.576, -6.852], [-4.556, 1.324, -6.834], [-3.005, 0.158, -5.058], [0.006, 0.148, -5.094], [-9.1, 0.15, -5.084], [-6.121, 0.156, -5.063], [-3.038, 2.77, -4.931], [0.0, 2.77, -4.931], [-9.115, 2.77, -4.931], [-6.076, 2.77, -4.931], [-1.519, 1.561, -4.864], [-10.634, 1.561, -4.864], [-7.596, 1.561, -4.864], [-4.557, 1.561, -4.864], [-3.038, 4.38, -4.054], [0.0, 4.38, -4.054], [-9.115, 4.38, -4.054], [-6.076, 4.38, -4.054], [-1.519, 4.423, -3.02], [-10.634, 4.423, -3.02], [-7.596, 4.423, -3.02], [-4.557, 4.423, -3.02], [-1.519, 1.426, -2.931], [-10.634, 1.426, -2.931], [-7.596, 1.426, -2.931], [-4.557, 1.426, -2.931], [0.0, 1.469, -1.897], [-9.115, 1.469, -1.897], [-6.076, 1.469, -1.897], [-3.038, 1.469, -1.897], [-1.519, 4.288, -1.087], [-10.634, 4.288, -1.087], [-7.596, 4.288, -1.087], [-4.557, 4.288, -1.087], [0.0, 3.079, -1.02], [-9.115, 3.079, -1.02], [-6.076, 3.079, -1.02], [-3.038, 3.079, -1.02], [0.0, 5.69, -0.913], [-9.115, 5.69, -0.913], [-6.076, 5.69, -0.913], [-3.038, 5.69, -0.913], [-1.519, 4.504, 0.913], [-10.634, 4.504, 0.913], [-7.596, 4.504, 0.913], [-4.557, 4.504, 0.913], [-1.519, 1.308, 1.02], [-10.634, 1.308, 1.02], [-7.596, 1.308, 1.02], [-4.557, 1.308, 1.02], [0.0, 0.099, 1.087], [-9.115, 0.099, 1.087], [-6.076, 0.099, 1.087], [-3.038, 0.099, 1.087], [-1.519, 2.918, 1.897], [-10.634, 2.918, 1.897], [-7.596, 2.918, 1.897], [-4.557, 2.918, 1.897], [0.0, 2.961, 2.931], [-9.115, 2.961, 2.931], [-6.076, 2.961, 2.931], [-3.038, 2.961, 2.931], [0.0, 5.772, 3.02], [-9.115, 5.772, 3.02], [-6.076, 5.772, 3.02], [-3.038, 5.772, 3.02], [-10.634, 0.006, 4.054], [-7.596, 0.006, 4.054], [-4.557, 0.006, 4.054], [-1.519, 0.006, 4.054], [0.0, 2.826, 4.864], [-9.115, 2.826, 4.864], [-6.076, 2.826, 4.864], [-3.038, 2.826, 4.864], [-10.634, 1.616, 4.931], [-7.596, 1.616, 4.931], [-4.557, 1.616, 4.931], [-1.519, 1.616, 4.931], [-10.632, 4.238, 5.08], [-7.608, 4.237, 5.078], [-4.552, 4.235, 5.072], [-1.512, 4.236, 5.072], [-6.081, 3.048, 6.895], [0.005, 3.047, 6.904], [-3.023, 3.044, 6.904], [-9.129, 3.042, 6.917], [-6.088, 5.645, 6.998], [0.01, 5.656, 7.025], [-3.022, 5.637, 7.028], [-9.132, 5.648, 7.062], [-4.563, 4.447, 7.028], [-1.504, 4.441, 7.034], [-7.607, 4.443, 7.046], [-10.637, 4.438, 7.055], [-6.088, 1.456, 7.829], [-3.017, 1.456, 7.843], [0.012, 1.466, 7.86], [-9.133, 1.466, 7.89], [-4.554, 1.454, 8.868], [-7.594, 1.486, 8.911], [-1.498, 1.497, 8.932], [-10.658, 1.528, 8.971], [-4.568, 4.316, 8.987], [-7.6, 4.311, 9.018], [-1.488, 4.328, 9.016], [-10.653, 4.32, 9.055], [-3.039, 4.396, 9.962], [-6.075, 4.231, 10.014], [-9.111, 4.43, 10.038], [-0.007, 4.334, 10.074], [-4.579, 1.366, 10.759], [-1.534, 1.39, 10.826], [-7.606, 1.473, 10.822], [-3.042, 0.184, 10.886], [-9.111, 0.238, 10.9], [-6.038, 2.631, 10.914], [-10.597, 1.464, 10.878], [-3.045, 2.805, 10.999], [-6.071, 0.021, 11.043], [-9.107, 2.89, 11.144], [-12.137, 0.095, 11.141], [-0.067, 2.789, 11.147], [-7.585, 1.403, 12.848], [-10.674, 1.595, 12.856], [-4.462, 1.363, 12.93], [-1.631, 1.421, 12.932], [-4.45, 4.551, 12.954], [-7.505, 4.273, 13.206], [-1.626, 4.437, 13.144], [-3.283, 2.998, 13.103], [-6.236, 5.749, 13.224], [-8.878, 2.855, 13.417], [-0.082, 2.956, 13.479], [-12.058, 0.047, 13.47], [-10.565, 4.259, 13.737], [-3.101, 0.04, 14.068], [-5.114, 5.754, 15.038], [-10.495, 1.397, 15.849], [-8.237, 0.113, 15.976], [-0.776, 1.97, 15.947], [-2.917, 3.195, 15.993], [-10.542, 4.282, 16.021], [-7.986, 2.938, 16.105], [-0.992, 5.225, 16.053], [-5.449, 4.164, 16.313], [-5.872, 1.304, 16.473], [-2.908, 0.771, 17.814], [-8.02, 4.845, 18.332], [-0.935, 3.523, 18.306], [-9.231, 1.869, 18.354], [-11.932, 0.594, 18.474], [-3.728, 3.382, 18.517], [-6.509, 2.495, 18.614], [-5.4, 5.612, 18.603], [-8.417, 3.293, 20.741], [-0.332, 5.187, 20.982], [-4.391, 1.466, 20.569], [-7.073, 0.833, 20.796], [-11.109, 2.717, 20.816], [-2.935, 4.786, 20.712], [-5.748, 3.882, 20.794], [-9.862, -0.038, 20.824], [-1.763, 1.884, 20.819], [-10.504, 4.289, 23.512], [-2.31, 0.372, 23.448], [-6.429, 2.383, 23.159], [-9.094, 1.766, 23.28], [-0.97, 3.658, 23.33], [-4.982, 5.708, 23.108], [-7.854, 4.85, 23.189], [-11.848, 0.962, 23.353], [-3.715, 2.987, 23.168]]}, "structure_relaxed_in_r2scan": {"lattice_angstrom": [[0.0, 5.808, 0.0], [-12.153, 0.0, 0.0], [-5.619, -2.339, 41.225]], "species": ["Pd", "Pd", "Pd", "Zr", "Zr", "Zr", "Zr", "Zr", "Zr", "O", "Ga", "O", "Pd", "Zr", "Zr", "Zr", "Zr", "Pd", "Pd", "Zr", "O", "O", "O", "O", "O", "Zr", "Ga", "Ga", "Ga", "Ga", "Ga", "O", "O", "O", "O", "O", "O", "O", "O", "Ga", "Ga", "Ga", "Ga", "Ga", "Ga", "Ga", "O", "Ga", "O", "O", "O", "O", "O", "O", "O", "O", "O", "O", "O", "O", "O", "O", "O", "Ga", "Ga", "Ga", "Ga", "Ga", "Ga", "Ga", "Ga", "O", "O", "O", "O", "O", "O", "O", "O", "Ga", "Ga", "Ga", "Ga", "Ga", "Ga", "Ga", "Ga", "O", "O", "O", "O", "O", "O", "O", "O", "O", "O", "O", "O", "O", "O", "O", "O", "Ga", "Ga", "Ga", "Ga", "Ga", "Ga", "Ga", "Ga", "O", "O", "O", "O", "O", "O", "O", "O", "Ga", "Ga", "Ga", "Ga", "Ga", "Ga", "Ga", "Ga", "O", "O", "O", "O", "O", "O", "O", "O", "O", "O", "O", "O", "O", "O", "O", "O", "Ga", "Ga", "Ga", "Ga", "Ga", "Ga", "Ga", "Ga", "O", "O", "O", "O", "O", "O", "O", "O", "Ga", "Ga", "Ga", "Ga", "Ga", "Ga", "Ga", "O", "O", "O", "Ga", "O", "O", "O", "O", "O", "O", "O", "O", "O", "O", "O", "O", "Zr", "Zr", "Zr", "Zr", "Zr", "O", "Zr", "O", "Ga", "Pd", "Pd", "Ga", "Zr", "Pd", "Ga", "Zr", "Ga", "Zr", "Zr", "Zr", "Zr", "Zr", "Pd", "Pd", "Pd", "Pd", "Pd", "Pd", "Zr", "Zr", "Zr", "Zr", "Zr", "Zr", "Pd", "Pd", "Pd", "Zr", "Zr", "Zr", "Zr", "Zr", "Zr"], "cartesian_positions_angstrom": [[-10.801, 3.83, -15.969], [-6.853, 1.71, -15.692], [-2.921, 5.648, -15.755], [-1.2, 3.262, -15.547], [-0.268, 0.438, -15.719], [-8.272, 4.233, -15.335], [-5.42, 5.2, -15.18], [-9.57, 1.238, -15.372], [-4.097, 2.431, -15.336], [-9.056, 5.6, -13.78], [-6.47, 3.044, -13.558], [-0.818, 5.25, -13.756], [-11.37, 2.332, -13.615], [-10.99, 4.966, -13.227], [-2.04, 1.223, -13.163], [-2.498, 4.118, -12.918], [-7.291, 0.334, -12.831], [-4.656, 1.504, -12.407], [-4.937, 4.516, -12.188], [-8.938, 3.032, -11.22], [-7.74, 4.641, -11.232], [-1.494, 4.225, -11.06], [-10.665, 4.43, -11.145], [-7.838, 1.382, -11.055], [-1.326, 1.177, -11.169], [-0.068, 2.75, -11.079], [-4.471, 2.917, -10.386], [-4.581, 0.154, -10.215], [-10.647, 0.42, -10.127], [-1.545, 5.658, -9.892], [-7.625, 5.83, -9.789], [-9.069, 2.947, -9.024], [-3.11, 0.048, -8.987], [-6.033, 0.075, -8.946], [-12.129, -0.021, -8.968], [-9.212, 0.029, -8.93], [-5.93, 2.943, -8.871], [-12.17, 2.873, -8.919], [-3.174, 2.921, -8.84], [-7.533, 2.928, -7.946], [-10.602, 2.939, -7.913], [-1.571, 2.908, -7.902], [-4.569, 2.971, -7.621], [-3.042, 5.758, -7.042], [-12.143, 5.722, -7.057], [-6.086, 5.76, -7.023], [-7.598, 4.534, -7.029], [-9.148, 5.73, -7.028], [-1.539, 4.527, -7.018], [-10.636, 4.491, -6.935], [-7.594, 1.362, -6.904], [-1.536, 1.338, -6.889], [-10.628, 1.356, -6.889], [-4.563, 4.581, -6.802], [-4.56, 1.325, -6.803], [-3.008, 0.167, -5.017], [0.004, 0.154, -5.055], [-9.114, 0.158, -5.046], [-6.119, 0.167, -5.02], [-3.038, 2.77, -4.931], [0.0, 2.77, -4.931], [-9.115, 2.77, -4.931], [-6.076, 2.77, -4.931], [-1.519, 1.561, -4.864], [-10.634, 1.561, -4.864], [-7.596, 1.561, -4.864], [-4.557, 1.561, -4.864], [-3.038, 4.38, -4.054], [0.0, 4.38, -4.054], [-9.115, 4.38, -4.054], [-6.076, 4.38, -4.054], [-1.519, 4.423, -3.02], [-10.634, 4.423, -3.02], [-7.596, 4.423, -3.02], [-4.557, 4.423, -3.02], [-1.519, 1.426, -2.931], [-10.634, 1.426, -2.931], [-7.596, 1.426, -2.931], [-4.557, 1.426, -2.931], [0.0, 1.469, -1.897], [-9.115, 1.469, -1.897], [-6.076, 1.469, -1.897], [-3.038, 1.469, -1.897], [-1.519, 4.288, -1.087], [-10.634, 4.288, -1.087], [-7.596, 4.288, -1.087], [-4.557, 4.288, -1.087], [0.0, 3.079, -1.02], [-9.115, 3.079, -1.02], [-6.076, 3.079, -1.02], [-3.038, 3.079, -1.02], [0.0, 5.69, -0.913], [-9.115, 5.69, -0.913], [-6.076, 5.69, -0.913], [-3.038, 5.69, -0.913], [-1.519, 4.504, 0.913], [-10.634, 4.504, 0.913], [-7.596, 4.504, 0.913], [-4.557, 4.504, 0.913], [-1.519, 1.308, 1.02], [-10.634, 1.308, 1.02], [-7.596, 1.308, 1.02], [-4.557, 1.308, 1.02], [0.0, 0.099, 1.087], [-9.115, 0.099, 1.087], [-6.076, 0.099, 1.087], [-3.038, 0.099, 1.087], [-1.519, 2.918, 1.897], [-10.634, 2.918, 1.897], [-7.596, 2.918, 1.897], [-4.557, 2.918, 1.897], [0.0, 2.961, 2.931], [-9.115, 2.961, 2.931], [-6.076, 2.961, 2.931], [-3.038, 2.961, 2.931], [0.0, 5.772, 3.02], [-9.115, 5.772, 3.02], [-6.076, 5.772, 3.02], [-3.038, 5.772, 3.02], [-10.634, 0.006, 4.054], [-7.596, 0.006, 4.054], [-4.557, 0.006, 4.054], [-1.519, 0.006, 4.054], [0.0, 2.826, 4.864], [-9.115, 2.826, 4.864], [-6.076, 2.826, 4.864], [-3.038, 2.826, 4.864], [-10.634, 1.616, 4.931], [-7.596, 1.616, 4.931], [-4.557, 1.616, 4.931], [-1.519, 1.616, 4.931], [-10.633, 4.227, 5.039], [-7.603, 4.228, 5.041], [-4.551, 4.226, 5.035], [-1.515, 4.225, 5.034], [-6.073, 3.045, 6.862], [0.002, 3.043, 6.868], [-3.023, 3.036, 6.871], [-9.126, 3.039, 6.877], [-6.079, 5.658, 6.948], [0.009, 5.659, 6.967], [-3.02, 5.645, 6.961], [-9.129, 5.658, 6.988], [-4.559, 4.452, 7.032], [-1.505, 4.442, 7.037], [-7.6, 4.452, 7.047], [-10.632, 4.44, 7.054], [-6.077, 1.455, 7.844], [-3.018, 1.444, 7.847], [0.012, 1.457, 7.852], [-9.134, 1.456, 7.885], [-4.543, 1.439, 8.858], [-7.595, 1.481, 8.873], [-1.497, 1.48, 8.902], [-10.658, 1.522, 8.93], [-4.557, 4.317, 8.954], [-7.593, 4.323, 8.973], [-1.491, 4.326, 8.979], [-10.647, 4.326, 9.0], [-3.036, 4.366, 9.972], [-6.071, 4.257, 10.006], [-9.105, 4.41, 10.022], [0.002, 4.329, 10.05], [-4.572, 1.387, 10.795], [-1.52, 1.389, 10.826], [-7.607, 1.478, 10.824], [-3.027, 0.161, 10.862], [-9.112, 0.237, 10.819], [-6.047, 2.634, 10.821], [-10.588, 1.465, 10.889], [-3.032, 2.79, 10.972], [-6.072, 0.039, 10.991], [-9.115, 2.864, 11.06], [-12.121, 0.087, 11.08], [-0.046, 2.775, 11.08], [-7.572, 1.4, 12.785], [-10.642, 1.585, 12.836], [-4.479, 1.354, 12.81], [-1.619, 1.402, 12.832], [-4.495, 4.478, 12.91], [-7.514, 4.27, 13.009], [-1.624, 4.408, 13.094], [-3.227, 2.958, 13.175], [-6.25, 5.73, 13.212], [-8.841, 2.874, 13.448], [-0.07, 2.922, 13.508], [-12.047, 0.004, 13.492], [-10.5, 4.209, 13.73], [-3.089, -0.016, 13.846], [-5.043, 5.839, 15.006], [-10.588, 1.332, 15.878], [-8.232, 0.123, 16.019], [-0.91, 1.84, 15.856], [-2.962, 3.22, 16.029], [-10.576, 4.267, 15.992], [-7.964, 2.957, 16.067], [-1.038, 5.137, 16.026], [-5.482, 4.275, 16.283], [-5.86, 1.428, 16.375], [-2.946, 0.765, 17.762], [-8.21, 4.797, 18.368], [-0.914, 3.393, 18.263], [-9.277, 1.874, 18.326], [-12.035, 0.485, 18.503], [-3.812, 3.385, 18.494], [-6.544, 2.517, 18.573], [-5.561, 5.662, 18.53], [-8.398, 3.3, 20.733], [-0.278, 5.257, 21.207], [-4.432, 1.446, 20.471], [-7.082, 0.862, 20.744], [-11.115, 2.788, 20.74], [-2.811, 4.785, 20.603], [-5.716, 3.915, 20.738], [-9.878, 0.01, 20.814], [-1.791, 1.853, 20.787], [-10.492, 4.372, 23.484], [-2.237, 0.333, 23.408], [-6.408, 2.402, 23.069], [-9.077, 1.867, 23.253], [-0.94, 3.654, 23.354], [-4.911, 5.76, 23.041], [-7.799, 4.947, 23.201], [-11.8, 1.034, 23.373], [-3.692, 3.009, 23.141]]}}], "notes_on_the_results": {"notes": ["in cell 1 one or more of the contact's atoms have at least four O neighbours, as in their oxide, which the mixed layer's thickness can miss; the barrier is that of this reacted interface", "at electron barriers under 0.31 eV the Fermi level is inside r²SCAN's own conduction band, whose electrons may hold the barrier up", "in its cell the two crystals have mixed, so the interface isn't abrupt: the barrier there is that of the mixed layer found, and not of the contact's own crystal and face, and the interface energy includes the heat of that reaction, as far as this thin cell and short search let it go", "the search could add or remove atoms at the chemical potentials given, as if from a reservoir, and the interface energy includes what that gained; had the two crystals been their only source, with pure elements left over, the same cells would give −2.10 J/m², or less if those elements reacted in turn", "the valence edge is the highest level on the k-mesh, without spin–orbit coupling, so the gap and the hole barrier may be a little over this method's converged values"]}, "run_times": ["structure search with the learned potential PET-MAD (225 atoms): 1,144 s on 16 vCPUs (AMD EPYC).", "r²SCAN relaxation (225 atoms): 1,603 s on 16 vCPUs (Intel Xeon).", "r²SCAN single point (225 atoms): 591 s on 60 vCPUs (Intel Xeon)."]}